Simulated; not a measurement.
{"formula": "Rb3Ag2HP4O14", "space_group": "P-1", "property": "effective masses", "method": {"name": "r²SCAN without spin–orbit coupling or phonons, as the bare bands' conductivity masses, averaged over each edge's carriers at 300 K", "program": "The DFT code and BoltzTraP2 26.3.1"}, "notes": ["A carrier's mass is the harmonic mean over directions.", "The distance to the next band is the least at one k-point, among the states within 0.1 eV of the edge.", "The moments are held in their order, which a real crystal may have lost at 300 K. Another order, even of nearly the same energy, can halve or double a heavy mass.", "Values are capped at 50 mₑ. A heavier mass is only rough, and the interpolation's noise can make it far too light.", "The remaining notes are on the crystal's structure and ground state.", "r²SCAN can choose the wrong magnetic order, or give one to a crystal that really has none."], "caution": "Some of these results are doubtful; see the notes after them.", "structure": {"cell": {"a": 5.581, "b": 5.837, "c": 13.092, "alpha": 90.86, "beta": 100.39, "gamma": 117.05}, "sites": [["Rb", "1a", 0, 0, 0], ["Rb", "2i", 0.2071, 0.8572, 0.5674], ["Ag", "2i", 0.0113, 0.7352, 0.2742], ["H", "1e", 0.5, 0.5, 0], ["P", "2i", 0.4122, 0.4633, 0.3419], ["P", "2i", 0.437, 0.6882, 0.1474], ["O", "2i", 0.2538, 0.1383, 0.817], ["O", "2i", 0.2724, 0.3863, 0.6215], ["O", "2i", 0.2794, 0.6236, 0.3765], ["O", "2i", 0.2753, 0.8297, 0.1656], ["O", "2i", 0.2912, 0.1928, 0.3715], ["O", "2i", 0.3506, 0.4424, 0.2144], ["O", "2i", 0.3557, 0.5699, 0.0338]], "relaxed_in": "r²SCAN", "starting_structure": "a calculated one from the Open Quantum Materials Database"}, "values": {"electron_mass_mₑ": 3.1, "electron_masses_by_direction_mₑ": {"along a": 1.0, "at 8° from the normal to the ab plane": "over 50", "at 2° from the normal to the ac plane": "over 50"}, "electron_density_of_states_mass_mₑ": 11, "effective_density_of_conduction_states_at_300_K_per_cm3": 9.6e+20, "distance_to_the_next_conduction_band_of_its_spin_eV": 0.0, "hole_mass_mₑ": 3.4, "hole_masses_by_direction_mₑ": {"along a": 1.1, "at 9° from the normal to the ab plane": "over 50", "at 15° from the normal to the ac plane": "over 50"}, "hole_density_of_states_mass_mₑ": 11, "effective_density_of_valence_states_at_300_K_per_cm3": 9.1e+20, "distance_to_the_next_valence_band_of_its_spin_eV": 0.0}, "ground_state": {"method": "r²SCAN", "program": "dft", "energy_above_hull_meV_per_atom": 2, "magnetic_order": "antiferromagnetic"}, "notes_on_the_results": {"notes": ["Electrons: 1.03 mₑ along a, 360 at 8° from the normal to the ab plane and 720 at 2° from the normal to the ac plane, with a harmonic mean of 3.09. Their density-of-states mass, with all bands and valleys, is 11.4 mₑ. At the edge's own wavevector, the next band of its spin lies 0.01 eV higher. Among the states within 0.1 eV of the edge, that vertical distance falls to zero.", "Holes: 1.15 mₑ along a, 320 at 9° from the normal to the ab plane and 370 at 15° from the normal to the ac plane, with a harmonic mean of 3.44. Their density-of-states mass, with all bands and valleys, is 11.0 mₑ. At the edge's own wavevector, the next band of its spin lies 0.02 eV lower. Among the states within 0.1 eV of the edge, that vertical distance falls to zero.", "The gap of these bands, 0.96 eV, is well under HSE06's, 2.44, so their edges may be other states than the real ones, or have other shapes.", "The magnetic cell is twice as large as the crystal's primitive cell. That folds the bands, so the next band can be the same one, brought from another wavevector.", "The remaining notes are on the crystal's structure and ground state.", "Without a U, the gap in r²SCAN of a compound with moments on an open d shell can be several times too narrow."], "on_the_method": {"known_error": "We have no test on magnets or on bands as narrow as its electrons' and holes', whose masses depend strongly on the functional, and whose real carriers often hop as small polarons."}}, "run_times": {"this_property": ["r²SCAN single point with band energies, 8 runs (48 atoms, 64 k-points, spin-polarised): from 2.5 min (bands at 1 k-point) to 9.9 min (bands at 160 k-points) on 16 vCPUs (Intel Xeon), summing to 44 min.", "BoltzTraP2, band interpolation and Boltzmann transport (48 atoms, 8 bands, 539 irreducible k-points): 6 s on 4 vCPUs (AMD EPYC).", "Together these used 12 vCPU-hours."]}}